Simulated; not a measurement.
{"formula": "CoNiP", "space_group": "P-62m", "property": "orbital make-up of the electronic states", "method": {"name": "r²SCAN, with Löwdin's projections of the states", "program": "our DFT code", "known_error": "In our tests on 61 crystals, our DFT code and VASP agreed within 0.05 eV on a centre and 1 point on a share nine times in ten, but another choice of orbitals often changes a share by 10 to 60% of itself, and typically moves a centre by 0.1 eV, or by 0.3 for an early metal's d and 0.7 for a metal's p."}, "notes": ["Our DFT code projects the states on free atoms' orbitals, made orthogonal by Löwdin's method, and our own script averages over energy, so counts and shares are approximate.", "A shell's centre is the mean energy of the middle 80% of its filled states, over all its element's atoms, and its marks are the means around their 10% and 90% points. Its count includes its share of the bonds, so a formally empty shell has one too.", "Energies are from the Fermi level, and states are counted down to −12 eV, or −17 for P 3p. A shell may have gaps between its marks, so its centre is a mean and needn't be a level. Weight in a distant band can pull a mark far out, and the centre too.", "Densities of states are of both spins, and are converged to about 5%, except beside narrow peaks and in dips. Those at the Fermi level are averaged over about 0.1 eV, so beside a steep edge they take in its tail.", "The rest of the states lies in shells that aren't named, such as most elements' outer s, or in no orbital, as between the atoms. Most metals' empty p shells aren't projected on, so their neighbours' counts and shares take in part of that weight."], "values": {"filled_shells": {"Co 3d": {"electrons_per_atom": 8.0, "centre_eV": -2.02, "lower_mark_eV": -4.8, "upper_mark_eV": -0.4}, "Ni 3d": {"electrons_per_atom": 8.9, "centre_eV": -2.03, "lower_mark_eV": -4.2, "upper_mark_eV": -0.6}, "P 3p": {"electrons_per_atom": 3.7, "centre_eV": -5.64, "lower_mark_eV": -7.7, "upper_mark_eV": -2.7}}, "states_at_the_fermi_level_per_eV_per_atom": 0.28, "mean_states_per_eV_per_atom_in_ranges_from_the_fermi_level": {"−1.5 to 0 eV": 1.49, "−0.3 to 0 eV": 0.96, "0 to 0.3 eV": 0.13, "0 to 1.5 eV": 0.33}, "shares_at_the_fermi_level_percent": {"Co 3d": 48, "Ni 3d": 32, "P 3p": 13, "the rest": 7}, "states_at_the_fermi_level_per_eV_per_atom_of_its_element": {"Co 3d": 0.4, "Ni 3d": 0.26, "P 3p": 0.11}}, "structure": {"cell": {"a": 5.747, "c": 3.315}, "sites": [["Co", "3f", 0.2619, 0, 0], ["Ni", "3g", 0.6051, 0, 0.5], ["P", "1b", 0, 0, 0.5], ["P", "2c", "1/3", "2/3", 0]], "relaxed_in": "r²SCAN", "starting_structure": "a calculated one from the Materials Project"}, "ground_state": {"method": "r²SCAN", "program": "our DFT code", "energy_above_hull_meV_per_atom": 0, "magnetic_order": "none"}, "notes_on_the_results": {"notes": ["Within 1.5 eV of the Fermi level the density of states, per eV and atom and averaged over about 0.1 eV, is highest (2.28) at the lower end of that range. Within 1.5 eV of the Fermi level it is lowest (0.11) at +0.20 eV."]}, "run_times": {"this_property": ["Our DFT code, r²SCAN single point with density of states (9 atoms, 539 k-points, 3,380-point k-mesh for the density of states): 2.7 min on 4 vCPUs (Intel Xeon)."]}}